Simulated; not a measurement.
{"formula": "C8H3B2Br4MnO3", "space_group": "P-1", "property": "relaxed structure and formation energy", "method": {"name": "r²SCAN+rVV10", "program": "dft", "known_error": "On molecular and organic crystals with hydrogen in our tests, none with a Hubbard U, it put 14 formation energies 0.1 eV per atom below their measured enthalpies, and made volumes 5% too small, on average. Its competing phases and elements may have used any of our builds. Put on one zero, their energies agreed within 0.13 meV per atom in nine of ten, but about one magnetic run in fifty ended in another state."}, "notes": ["The hull is built from a list of measured and predicted phases of these elements, in the same method. Most of those were relaxed by a learned potential and then loosely by DFT, which in a few left the potential's cell as it was.", "In our tests the cohesive energies of 22 transition metals missed by 0.4 eV per atom on average, and a compound carries its elements' errors in proportion.", "The cohesive energy is relative to free atoms, and not to free molecules.", "An organic compound can lie far above the hull and still keep, since its bonds change only over high barriers.", "The groups are judged by their atoms' distances, and leave out bonds to metals.", "A label such as H1 counts that element's sites, in the structure's order.", "Our list of phases has no other structure of this formula, so none was compared.", "In a crystal of molecules, the gap in r²SCAN+rVV10 was typically 35 to 45% narrower than by G₀W₀ in our tests."], "values": {"formation_energy_eV_per_atom": -0.398, "energy_above_hull_meV_per_atom": 456, "cohesive_energy_eV_per_atom": 5.12, "band_gap_eV": 2.98, "gap_is_direct": false, "least_direct_gap_eV": 3.02, "density_g_per_cm3": 2.6, "volume_Å3_per_atom": 16.52, "magnetic_order": "none", "covalent_groups_of_non_metals_per_formula_unit": {"C5H3B2Br4": 1, "CO": 3}, "dimensions_of_bonding": 0, "is_polar": false, "nearest_neighbours_Å": {"H–C": 1.08, "C–O": 1.15, "C–C": 1.4, "B–C": 1.53, "Mn–C": 1.78, "B–Br": 1.91}, "neighbours": {"Mn": "8 C (3 at 1.78 to 1.79 and 5 at 2.12 to 2.15 Å)", "H1, H2 and H3": "1 C at 1.08 Å", "B1 and B2": "1 C at 1.53 Å and 2 Br at 1.91 Å", "C1, C2 and C3": "1 O at 1.15 Å and 1 Mn at 1.78 to 1.79 Å (O–C–Mn 177 to 179°)", "C4, C7 and C8": "1 H at 1.08 Å, 2 C at 1.40 to 1.45 Å (C–C–C 109 to 110°) and 1 Mn at 2.12 to 2.15 Å", "C5 and C6": "2 C at 1.43 to 1.45 Å, 1 B at 1.53 Å and 1 Mn at 2.15 Å", "O1, O2 and O3": "1 C at 1.15 Å", "Br1, Br2, Br3 and Br4": "1 B at 1.91 Å"}, "lowest_mixture_of_other_formulas": [{"formula": "C", "share_of_atoms": 0.369}, {"formula": "B2O3", "space_group": "Cmc2_1", "share_of_atoms": 0.238, "formation_energy_eV_per_atom": -2.582, "structure_is_from": "the Materials Project"}, {"formula": "HBr", "space_group": "Cmc2_1", "share_of_atoms": 0.191, "formation_energy_eV_per_atom": -0.264, "structure_is_from": "the Materials Project"}, {"formula": "MnBr2", "space_group": "P-3m1", "share_of_atoms": 0.143, "formation_energy_eV_per_atom": -1.219, "structure_is_from": "the Materials Project"}, {"formula": "CH4", "space_group": "I-43m", "share_of_atoms": 0.059, "formation_energy_eV_per_atom": -0.258, "structure_is_from": "the Materials Project"}], "energy_above_that_mixture_meV_per_atom": 456}, "measured": ["Measured at 173 K: a = 6.788 Å, b = 10.673 Å, c = 11.313 Å, α = 100.23°, β = 105.98° and γ = 105.21° (Eckensberger et al., Organometallics, 2008; COD 4070759). The relaxed volume is 5.2% smaller. In the measured cell, the relaxed fractional coordinates put every atom but H within 0.11 Å of its measured place, and every H within 0.27 Å. A measured place of H is often rough, above all where it was found with X-rays, which hardly see H and put it too near the atom that it is bonded to.", "Measured: volume 17.44 Å³/atom (173 K, diffraction)."], "structure": {"cell": {"a": 6.645, "b": 10.456, "c": 11.169, "alpha": 100.11, "beta": 105.71, "gamma": 105.48}, "sites": [["Mn", "2i", 0.2121, 0.1453, 0.3102], ["H", "2i", 0.0965, 0.3863, 0.3744], ["H", "2i", 0.3295, 0.7496, 0.526], ["H", "2i", 0.4194, 0.7362, 0.7709], ["B", "2i", 0.1746, 0.3368, 0.122], ["B", "2i", 0.36, 0.3235, 0.6042], ["C", "2i", 0.0827, 0.9085, 0.7348], ["C", "2i", 0.2039, 0.0298, 0.169], ["C", "2i", 0.2274, 0.0248, 0.4043], ["C", "2i", 0.2364, 0.3544, 0.3689], ["C", "2i", 0.3027, 0.3348, 0.2573], ["C", "2i", 0.3817, 0.3245, 0.4717], ["C", "2i", 0.4594, 0.7165, 0.5785], ["C", "2i", 0.4931, 0.2903, 0.2931], ["O", "2i", 0.2056, 0.961, 0.0774], ["O", "2i", 0.2367, 0.9507, 0.4689], ["O", "2i", 0.2723, 0.9404, 0.764], ["Br", "2i", 0.1025, 0.6308, 0.9114], ["Br", "2i", 0.1305, 0.3753, 0.6506], ["Br", "2i", 0.2895, 0.3071, 0.984], ["Br", "2i", 0.435, 0.7253, 0.2709]], "relaxed_in": "r²SCAN+rVV10", "before_relaxation": {"source": "a measured one from the Crystallography Open Database", "space_group": "P-1", "cell": {"a": 6.788, "b": 10.673, "c": 11.313, "alpha": 100.23, "beta": 105.98, "gamma": 105.21}, "sites": [["Mn", "2i", 0.2163, 0.1509, 0.3134], ["H", "2i", 0.1182, 0.3864, 0.3774], ["H", "2i", 0.3508, 0.7403, 0.5277], ["H", "2i", 0.419, 0.7202, 0.7497], ["B", "2i", 0.1767, 0.3367, 0.1263], ["B", "2i", 0.3554, 0.3242, 0.6052], ["C", "2i", 0.0776, 0.9051, 0.7344], ["C", "2i", 0.2067, 0.0337, 0.1692], ["C", "2i", 0.2289, 0.0274, 0.4054], ["C", "2i", 0.2373, 0.3572, 0.3729], ["C", "2i", 0.302, 0.337, 0.2607], ["C", "2i", 0.3779, 0.3268, 0.476], ["C", "2i", 0.4639, 0.7125, 0.5737], ["C", "2i", 0.4961, 0.2968, 0.3015], ["O", "2i", 0.2117, 0.9649, 0.0821], ["O", "2i", 0.2405, 0.9535, 0.4667], ["O", "2i", 0.2624, 0.937, 0.7618], ["Br", "2i", 0.0974, 0.6323, 0.9096], ["Br", "2i", 0.1271, 0.3722, 0.6506], ["Br", "2i", 0.2899, 0.3093, 0.9903], ["Br", "2i", 0.444, 0.7232, 0.2698]]}}, "notes_on_the_results": {"notes": ["DFT reaches this structure both by itself and after a learned potential has taken the relaxation's first steps. No distortion of lower symmetry was looked for, except any that an order of spins or orbitals brings, so the crystal may be unstable against one.", "Its volume ends 5% smaller than in the measured structure from which it began. The calculation leaves out thermal and zero-point expansion.", "The strongest bonds, judged by their lengths, form separate MnH₃B₂C₈O₃Br₄ groups, and the shortest contact between those is H–O at 2.48 Å. Between atoms other than H it is O–O at 3.20 Å.", "The formation energy is relative to antiferromagnetic δ-Mn (lower in r²SCAN+rVV10 than its usual form), H₂ molecules, α-rhombohedral B, graphite, O₂ molecules and solid Br₂.", "No moments survive from a start with parallel spins.", "The band gap is indirect, from the zone-boundary point k = (0, 0.5, 0) to the zone-boundary point k = (0.5, 0, 0). The least direct gap lies at the zone-boundary point k = (0.5, 0, 0). Here k is in the reciprocal axes of the conventional cell."]}, "run_times": {"relaxation_and_ground_state": ["The learned potential PET-OMat, first guess at the structure, which DFT may not use (42 atoms): 44 s on 4 vCPUs (Intel Xeon).", "r²SCAN+rVV10 single point, 2 runs (42 atoms, spin-polarised): 14 s (16 k-points) and 19 s (12 k-points) on 16 vCPUs (AMD EPYC).", "r²SCAN+rVV10 relaxation, 4 runs (42 atoms): from 16 s (72 k-points, 2 steps) to 54 s (12 k-points, 13 steps) on 16 vCPUs, summing to 1.9 min.", "r²SCAN+rVV10 single point with band energies, 2 runs (42 atoms, 18 k-points): 11 s (bands at 14 k-points) and 63 s (bands at 80 k-points) on 16 vCPUs.", "Together these used 61 vCPU-minutes."]}}